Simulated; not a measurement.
{"formula": "Ag2Au4Zn5", "space_group": "P2/m", "property": "orbital make-up of the electronic states", "method": {"name": "r²SCAN, with Löwdin's projections of the states", "program": "our DFT code", "known_error": "In our tests on 61 crystals, our DFT code and VASP agreed within 0.05 eV on a centre and 1 point on a share nine times in ten, but another choice of orbitals often changes a share by 10 to 60% of itself, and typically moves a centre by 0.1 eV, or by 0.3 for an early metal's d and 0.7 for a metal's p."}, "notes": ["Our DFT code projects the states on free atoms' orbitals, made orthogonal by Löwdin's method, and our own script averages over energy, so counts and shares are approximate.", "A shell's centre is the mean energy of the middle 80% of its filled states, over all its element's atoms, and its marks are the means around their 10% and 90% points. Its count includes its share of the bonds, so a formally empty shell has one too.", "In our tests against measurement (in arXiv:1505.05245 and arXiv:2007.11150), r²SCAN put the d states of Zn and Cd 1.6 to 3.2 eV too high.", "Energies are from the Fermi level, and states are counted down to −12 eV, or −17 for Zn 3d. A shell may have gaps between its marks, so its centre is a mean and needn't be a level. Weight in a distant band can pull a mark far out, and the centre too.", "Densities of states are of both spins, and are converged to about 5%, except beside narrow peaks and in dips. Those at the Fermi level are averaged over about 0.1 eV, so beside a steep edge they take in its tail.", "These states are calculated without spin–orbit coupling, which would split Au 5d."], "caution": "Some of these results are doubtful; see the notes after them.", "structure": {"cell": {"a": 7.251, "b": 2.866, "c": 9.039, "beta": 105.68}, "sites": [["Ag", "2m", 0.3315, 0, 0.5976], ["Au", "2n", 0.2287, 0.5, 0.8685], ["Au", "2n", 0.2994, 0.5, 0.3101], ["Zn", "1a", 0, 0, 0], ["Zn", "2m", 0.0127, 0, 0.3545], ["Zn", "2m", 0.4306, 0, 0.1163]], "relaxed_in": "r²SCAN", "starting_structure": "a calculated one from the Alexandria database"}, "values": {"filled_shells": {"Ag 4d": {"electrons_per_atom": 9.9, "centre_eV": -5.02, "lower_mark_eV": -6.4, "upper_mark_eV": -3.7}, "Au 5d": {"electrons_per_atom": 9.8, "centre_eV": -5.07, "lower_mark_eV": -7.0, "upper_mark_eV": -3.6}, "Zn 3d": {"electrons_per_atom": 10.0, "centre_eV": -7.83, "lower_mark_eV": -8.3, "upper_mark_eV": -6.9}}, "states_at_the_fermi_level_per_eV_per_atom": 0.24, "mean_states_per_eV_per_atom_in_ranges_from_the_fermi_level": {"−1.5 to 0 eV": 0.26, "−0.3 to 0 eV": 0.23, "0 to 0.3 eV": 0.27, "0 to 1.5 eV": 0.27}, "shares_at_the_fermi_level_percent": {"Au 5d": 9, "Ag 4d": 3, "Zn 3d": 1, "the rest": 87}, "states_at_the_fermi_level_per_eV_per_atom_of_its_element": {"Ag 4d": 0.035, "Au 5d": 0.063, "Zn 3d": 0.004}}, "ground_state": {"method": "r²SCAN", "program": "our DFT code", "energy_above_hull_meV_per_atom": 56, "magnetic_order": "none"}, "notes_on_the_results": {"notes": ["Within 1.5 eV of the Fermi level the density of states, per eV and atom and averaged over about 0.1 eV, is highest (0.31) at +0.65 eV. Within 1.5 eV of the Fermi level it is lowest (0.21) at the upper end of that range.", "The rest of the states lies in shells that aren't named, such as most elements' outer s, or in no orbital, as between the atoms. At the Fermi level it is so large that the named shells are a poor description. Most metals' empty p shells aren't projected on, so their neighbours' counts and shares take in part of that weight."]}, "run_times": {"this_property": ["Our DFT code, r²SCAN single point with density of states (11 atoms, 240 k-points, 1,840-point k-mesh for the density of states): 45 s on 16 vCPUs (AMD EPYC)."]}}